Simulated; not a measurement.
{"formula": "Cs2Rb2CdP2", "space_group": "R-3m", "property": "refractive index and optical absorption", "method": {"name": "r²SCAN+rVV10 by independent particles, moved to HSE06's gap, without excitons, local fields, phonons or spin–orbit coupling", "program": "dft", "known_error": "In our tests on 54 crystals with direct gaps over 1.2 eV, it missed the refractive index measured below the gap by 3% on average, while Abbe numbers were about a quarter too high, and absorption near the edge was often only half the measured."}, "notes": ["The onsets share the error of HSE06's gap. In our tests on 150 semiconductors to which it gave 1 to 4 eV, HSE06 missed the measured gap by 0.3 eV on average, and was up to about 1 eV too narrow in ionic ones."], "caution": "Some of these results are doubtful; see the notes after them.", "structure": {"cell": {"a": 5.963, "c": 28.667}, "sites": [["Cs", "6c", 0, 0, 0.2069], ["Rb", "6c", 0, 0, 0.3855], ["Cd", "3a", 0, 0, 0], ["P", "6c", 0, 0, 0.0834]], "relaxed_in": "r²SCAN+rVV10", "starting_structure": "a calculated one from the Open Quantum Materials Database"}, "values": {"refractive_index_at_long_wavelengths": 2.28, "electronic_permittivity": 5.22, "refractive_index_at_589_nm": 2.82, "refractive_index_at_589_nm_by_polarisation": {"across c": 2.5, "along c": 3.37}, "birefringence_at_long_wavelengths": 0.461, "birefringence_at_589_nm": 0.873, "abbe_number": null, "onset_of_direct_absorption_at_1_per_μm_eV": 2.1, "onset_above_band_gap_eV": 0.78, "onset_of_direct_absorption_at_10_per_μm_eV": 2.45, "direct_absorption_at_589_nm_per_μm": 1.0, "efficiency_of_an_ideal_solar_cell_0.5_μm_thick_by_direct_absorption_percent": 12.1}, "ground_state": {"method": "r²SCAN+rVV10", "program": "dft", "energy_above_hull_meV_per_atom": 0, "magnetic_order": "none"}, "notes_on_the_results": {"notes": ["Every transition is moved up by 0.43 eV, which makes the least direct gap 1.59 eV, as in HSE06. The band gap in HSE06 is 1.32 eV, and without phonons nothing is absorbed between the two.", "The transition across r²SCAN+rVV10's least direct gap, at Γ, is forbidden or nearly so: its Kane energy 2|p|²/m is under 0.01 eV. The first transition at that point whose mean Kane energy is 1 eV or more lies 0.71 eV higher.", "Direct absorption that is under 1 per μm, but can still matter in a thick piece, begins at the least direct gap of 1.59 eV.", "Some polarisation reaches 1 per μm at 2.04 eV, and at 2.27 eV all of them do, a spread of 0.23 eV. By axis, it is first reached at 2.04 eV across c and 2.27 eV along c.", "Up to 9 eV, the mean ε₂, smoothed by 0.1 eV, has 5 peaks, of which the lowest in energy and the most prominent are 7.6 at 2.6 eV, 6.7 at 3.3 eV, 7.1 at 4.4 eV and 5.7 at 5.1 eV.", "Light of 589 nm lies above the direct gap, so the index there is the real part of a complex one, which we haven't tested and which can change fast with the wavelength. The mean index rises by 0.8529 from 656 to 486 nm, for an Abbe number of 2.1, which doesn't count, since the crystal absorbs at or near those wavelengths.", "Sunlight (AM1.5G) offers 35.5 mA/cm² above the band gap of 1.32 eV, of which a film 500 nm thick on a mirror, with no reflection at its front, absorbs 13.2 by direct transitions. With only the radiative loss of a perfect absorber with that gap, a film's efficiency would be 12.1%.", "The remaining notes are on the crystal's structure and ground state.", "At its size, the gap in r²SCAN+rVV10 is typically 20 to 40% too narrow, by our tests, and can be under half the real one."]}, "run_times": {"this_property": ["HSE06 single point with band energies (7 atoms, 64 k-points, bands at 2 k-points): 19 s on 16 vCPUs (Intel Xeon).", "r²SCAN+rVV10 single point with independent-particle optics (7 atoms, 108 k-points, 83 bands, k·p interpolation between the k-points): 27 s on 4 vCPUs (AMD EPYC).", "r²SCAN+rVV10 single point with independent-particle optics (7 atoms, 108 k-points, 1 k-point for the optics, 14 empty bands): 23 s on 4 vCPUs (Intel Xeon).", "Together these used 8.4 vCPU-minutes."]}}